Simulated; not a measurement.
{"property": "adsorption energy", "adsorbate": "Cl2", "adsorbate_name": "chlorine", "adsorbate_formula": "Cl2", "surface": "a free sheet of graphene", "series": ["Adsorption of chlorinating gases on a free sheet of graphene, changing the gas", "Adsorption of Cl2 on layered materials, changing the material"], "definition": "The energy of the slab with one adsorbate, less those of the relaxed clean slab and the free adsorbate, so that a negative one means binding. It has no zero-point, thermal or spin–orbit term.", "method": "Plane-wave PAW DFT, with a dipole correction and Gaussian smearing of 0.2 eV, extrapolated to none. r²SCAN+rVV10 relaxed the slabs at a cutoff of 570 eV with a shifted 3×3 mesh. rev-vdW-DF2 and RPBE-D3 are self-consistent single points on those structures, at 510 eV. D3 is the dftd3 library's, with zero damping for RPBE. The free adsorbate is in a box, at Γ with 0.01 eV of smearing. The DFT code's cutoffs are the middle of a smooth edge, and its single points have its search for lower electronic states. The slab's runs have no spin.", "slab": "The sheet has the bulk crystal's lattice, and one atom is held so that it can't drift. Its cell has 50 C, and one adsorbate on one side, which is 0.77 per nm².", "search": "The learned potential PET-MAD with D3 and another learned potential proposed poses from 208 starts and 24 further moves. DFT took a few steps in 4 trials, and went on to relax 2. The search was for the whole molecule, and didn't look for its reactions, whose products may lie much lower. Starts were put in contact, so a barrier may lie between the gas and a structure here.", "known_errors": "Against 9 measured energies of hydrocarbons, N₂ and CO on graphite or graphene, r²SCAN+rVV10 passed our check. It missed them by 0.01 eV on average (3% of their mean), and changes between like cases by 0.02 eV (7%). The other methods' errors in the energies were 6% in rev-vdW-DF2 and 6% in RPBE-D3. None of those adsorbates had Cl, so this case counts as unchecked. In 76 adsorptions of molecules on silicon and, less often, its oxide and nitride, mostly weak ones, the mean differences from our values corrected to CCSD(T) were 8% (0.05 eV) for r²SCAN+rVV10, 10% for rev-vdW-DF2, 12% for ωB97M-V, 15% for RPBE-D3 and 17% for HSE06-D3. In 70 random cases, two searches that were at least as thorough as this one differed by over 0.05 eV in five (by up to 1.2 eV, or about 50%), and in a sixth only one of them found a minimum with the molecule whole. So a lower structure is missed in a few per cent or more. In 25 cases, 1.3 to 2 times the area moved the energy by 0.02 eV on average (1%), and 0.19 at most. In 27 cases on nine crystalline faces, a slab half as thick again moved it by 0.01 eV on average (1%) and 0.08 at most, but on rutile TiO₂(110) the thickness moved it by up to 0.3 eV (12%).", "adsorption_energy_eV": {"r²SCAN+rVV10": -0.22, "rev-vdW-DF2": -0.21, "RPBE-D3": -0.2}, "agreement": "The 3 functionals agree on the sign. They span 0.02 eV, or 9% of r²SCAN+rVV10's value.", "in_r²SCAN+rVV10": {"geometry": {"about": "A bond here is a distance within 0.4 Å of the sum of two covalent radii, or 0.3 Å with H.", "binding": "No atom of it is within bonding distance of the surface, and it has no ordinary hydrogen bond.", "pair_that_comes_nearest_to_a_bond_ang": {"adsorbate Cl to surface C": 2.94}, "height_of_its_lowest_Cl_over_the_outermost_C_ang": 2.93, "its_most_changed_bonds_free_and_adsorbed_ang": {"Cl–Cl": [[1.99, 2.011]]}, "largest_move_in_the_slab_but_for_H_ang": {"C": 0.03}, "shortest_distance_to_its_periodic_images_ang": 12.27}, "parts_of_the_energy_eV": {"straining_the_slab": 0.0, "straining_the_adsorbate": 0.0, "joining_the_two_in_those_shapes": -0.22}, "rVV10's_term_within_the_whole_eV": -0.11, "bader_charges_e": {"net_on_the_adsorbate's_atoms": -0.05}, "dipole_of_the_free_adsorbate_debye": 0.0, "work_function_clean_and_covered_eV": [4.27, 4.55], "vibrations": {"about": "Harmonic and unscaled. The slab is fixed. Modes against the surface are rough, and those under 100 cm⁻¹ aren't listed.", "free_per_cm": [554], "adsorbed_per_cm": [494], "change_of_zero_point_energy_on_adsorption_eV": 0.01}, "structure": {"about": "In Å, from the slab's nearest atom, with z along the outward normal.", "cell_ang": [[12.274, 0.0, 0.0], [-6.137, 10.629, 0.0], [0.0, 0.0, 17.0]], "adsorbate": ["Cl -0.04 0.05 4.95", "Cl -0.03 0.03 2.94"], "nearest_atoms_of_the_slab": ["C 0.00 0.00 0.00", "C 0.00 1.42 0.00", "C -1.23 -0.71 0.00", "C 1.23 -0.71 0.00", "C -1.23 2.13 0.00", "C -2.46 0.00 0.00", "C 1.23 2.13 0.00", "C -1.23 -2.13 0.00", "C 2.46 0.00 0.00", "C 1.23 -2.13 0.00"]}}, "orbital_levels_from_the_vacuum_eV": {"about": "An empty level within 1.2 eV of the vacuum is left out.", "r²SCAN+rVV10": {"free_adsorbate": {"highest_filled": -7.58, "lowest_empty": -4.12}}}, "runs_below": "They are those on the slab with its adsorbate, and any that ran out of memory. The references' had like inputs, and are left out with their warnings. The first steps were stopped after six on purpose, which the DFT code can call a failure.", "run_times": ["relaxations with a learned potential, and not DFT (52 atoms): 14 s on one shared H100.", "search for poses with the learned potential PET-MAD-S 1.6.0 and D3 (52 atoms): 819 s on 16 vCPUs (AMD EPYC).", "r²SCAN+rVV10 first steps from several poses in the DFT code (52 atoms): 729 s on 8 vCPUs (Intel Xeon).", "r²SCAN+rVV10 relaxation, 2 runs (52 atoms): 63 to 426 s each on 8 vCPUs (Intel Xeon).", "r²SCAN+rVV10 forces at displaced structures, for vibrations, in the DFT code (52 atoms): 729 s on 8 vCPUs (Intel Xeon).", "r²SCAN+rVV10 single point, 2 runs (52 atoms): 39 to 64 s each on 8 vCPUs (AMD EPYC).", "rev-vdW-DF2 and RPBE single points (52 atoms): 95 s on 8 vCPUs (Intel Xeon)."]}